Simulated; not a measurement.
{"film": "amorphous In–Ga–Zn oxide (In:Ga:Zn = 1:1:2)", "defect": "one H in an oxygen vacancy", "series": "Single H atoms in oxygen vacancies in amorphous In–Ga–Zn oxide (In:Ga:Zn = 1:1:2), from site to site", "method": "Plane-wave PAW DFT in our DFT code, at the one k-point (¼, ¼, ¼) and at the film's own fixed lattice. r²SCAN found the structures, with the middle of a smooth cutoff at 330 eV in the searches and then at 540 eV. HSE06, DD-PBE0 and HISS are single points at those structures, at 510 eV. DD-PBE0 has 1/ε∞ = 0.28 of exact exchange, by the film's calculated ε∞, and HISS is a double range-separated hybrid. An even number of electrons was relaxed without spin, and then tested for a lower magnetic state in r²SCAN, but in the hybrids only at saddles with a narrow gap. \"HSE06, relaxed\" is no single point, but has each structure converged again in HSE06. At each charge DFT relaxed starting structures about the site, and for a full shell that stayed there a learned potential proposed more. The lowest form at the site was taken, which needn't be the lowest in the cell. Where hops were searched, it then settled, step by step, into any lower minimum that it reaches with its electrons kept, either over less than 0.2 eV or, if that minimum is no hop away, by a way no higher than its lowest hop. Values are for the settled form unless they say otherwise. Only forms with the H on metal were searched, and a hydroxyl beside trapped electrons may lie lower. Further electrons count as the defect's if a metal within 4.2 Å of the H has a good share of them, so their trap may be a new bond beside it. Some starts at −1 moved metals or an O by 1 to 3 Å to make room for one, and how fast such a form arises is unknown. The learned potential followed up only the first round of those starts, and only where that gave a new or lower form. A formation energy has the Fermi level at the conduction edge, counts O from ½O₂ and H from ½H₂ at rest, and has Kumagai and Oba's correction for a charge's images. A level (q/q′) is the Fermi level at which those charges tie. Levels are counted from the same method's conduction edge in the perfect cell, with its atoms at rest, so a negative one is in the gap and a positive one in the band. That edge is at Γ, from a 2×2×2 mesh. Electrons that spread over more than a quarter of the atoms are the band's, and give no value. Atoms' shares and charges, lengths and harmonic wavenumbers are r²SCAN's. A free energy adds the ideal gas and three modes for each atom that comes or goes, and no other change in the film's vibrations or edges. To see whether the glass itself had relaxed, each full shell's form was undone, with any missing O put back in the best of up to 25 holes. A form one hop away wasn't, and may include such a gain. It's the end of one of the lowest few hops, and others may end lower. In, Ga and Zn count as bonded to O within 2.65, 2.35 and 2.5 Å, and to H within 2.45, 2.2 and 2.25. A bond to O is broken or made if it passes that by 0.15 Å on both sides. Coordinates are in Å from the O, the vacant site, the H or the middle of two H.", "film's_making": "The film is modelled by 8 cubic, periodic and stoichiometric cells of 162 atoms, with no surface and no hydrogen of their own. A learned potential cooled each from a melt, at 30 K/ps from 1,900 to 700 K, at no pressure. Most compositions were cooled more slowly, but those like this one then tend to crystallise. r²SCAN relaxed the cells to zero pressure, though a cube keeps a shear stress of about 1 GPa, and aged them: it put a vacancy (neutral, and +2) or a proton at each O, or a hydride beside each metal atom, relaxed, undid that and relaxed again, and kept any form that was over 0.04 eV lower with no O–O or metal–metal bond. A wider search can still find lower ones. A sputtered or ALD film isn't made so, and its structure may differ.", "known_errors": "At 34 sites r²SCAN's search was repeated with twice the effort and another seed. Of their 60 forms, 49 kept their energy within 0.05 eV. Seven came out lower, by up to 0.4 eV (about 30% of r²SCAN's gap), and four higher, by up to 0.75. Forms in five compositions were relaxed again in cells eight times as large, in r²SCAN at the lower cutoff and with no new search. Some bare vacancies then gave their electrons to the band, and fell by 0.4 to 1.5 eV (30% of r²SCAN's gap or more), so the small cell can hold forms that a film wouldn't. They were all three neutral ones whose filled level lay within 0.3 eV of the conduction edge, three of 13 from there to 0.7, and seven of nine at +1 within 0.6, but none of 13 deeper forms. With electrons kept at the defect, 39 levels moved by 0.05 eV (root mean square; 4% of that gap), and 81 formation energies by 0.06, but 20 others, in which more than five atoms move over 0.5 Å, by 0.18 (15%). At the same structures, 16 r²SCAN levels differed in VASP by 0.04 eV, and 40 formation energies by 0.07 (root mean squares; 3 and 5% of the gap). From each method's conduction edge, 29 levels lay on average 0.57 eV higher in r²SCAN than in the RPA with G₀W₀'s edge, and 0.40 higher in HSE06 (19 and 14% of G₀W₀'s gap). DD-PBE0's and HISS's differed from the RPA's by 2 and 5% of it (root mean squares), though their gaps are 17% wider. Those tests were made before starts that rearrange the film were added at −1. With about twice the starts, that form's energy then stayed within 0.05 eV at 11 of 16 sites, fell at two, by up to 0.7 eV (about half of r²SCAN's gap), and rose at three, by up to 0.5. In cells eight times as large, 20 forms with two electrons trapped beside one H were relaxed again too. Five of the nine whose filled level lay over r²SCAN's conduction edge or within 0.3 eV of it gave them to the band, but none of 11 deeper ones. With their electrons kept, their levels moved by 0.05 eV (root mean square; 3% of r²SCAN's gap). ", "lab_check": "We found no measured thermodynamic level or formation energy of this defect in an amorphous film, so those and their trends with composition are unchecked. In crystalline ZnO, r²SCAN makes H on an O site a shallow donor, as is observed. Five of hydrogen's harmonic wavenumbers in crystalline ZnO and In₂O₃ were 5.3% from measured ones in r²SCAN (root mean square, with the stretches' anharmonicity taken out), which just misses our bar of 5%. This defect's two were 8% low and 5% high. HSE06's gap of amorphous InGaZnO₄ is 21% under measured ones, and DD-PBE0's and HISS's are 8 to 9% over.", "cell": {"atoms": "In18 Ga18 Zn36 O90", "side_Å": 12.79, "film's_density_g/cm³": 5.67}, "site": "cell 2, site 126 (In3Zn), an O that was chosen at random, apart from its cell's others", "that_O_in_the_perfect_film": {"its_metals_(and_how_many_O_each_has)": "Zn at 1.97 Å (4 O), In at 2.12 Å (5 O), In at 2.17 Å (6 O), In at 2.30 Å (5 O)", "Bader_charge_e": -1.28, "electron's_potential_energy_over_the_mean_at_O_eV": -0.23, "atoms_within_3.5_Å_xyz": "O 0.00 0.00 0.00; Zn 1.40 -0.54 1.27; In 0.82 -1.02 -1.67; In -2.01 -0.49 0.66; In -0.55 1.77 -1.36; O -0.62 0.15 -2.70; O -2.12 1.79 -0.08; O 0.23 -2.83 -0.73; O 0.72 0.15 2.88; O -2.42 -1.59 -1.14; O 3.13 -0.30 0.53; O 2.25 0.34 -2.31; O 1.31 2.77 -1.18; O 1.40 -2.60 1.88"}, "cell's_gap_eV": {"r²SCAN": 1.35, "HSE06": 2.46, "DD-PBE0": 3.45, "HISS": 3.37, "HSE06, relaxed": 2.51}, "calculated_static_permittivity_in_the_correction": 11.5, "charges": [{"charge": "+1", "starting_structures": "28", "hydrogen_is": "H on metal", "hydrogen": [{"nearest_O_Å": 2.46, "its_metals": "Zn at 1.81 Å (3 O), In at 1.82 Å (4 O)", "Bader_charge_e": -0.44}], "from_the_chosen_site_Å": 0.58, "film's_change": {"furthest_move": "O by 1.32 Å", "move_over_0.5_Å": "2 O, 1 In and 3 Zn", "bonds_broken": "1 In–O and 2 Zn–O", "bonds_made": "2 In–O and 4 Zn–O"}, "atoms_within_3.5_Å_xyz": "H 0.00 0.00 0.00; Zn 0.82 -0.73 1.44; In 0.40 -1.01 -1.46; O -0.76 -0.28 2.32; In -1.22 1.91 -1.34; O -1.12 0.11 -2.46; O 2.57 -0.43 0.88; O -0.24 -2.82 -0.44; O 1.87 0.30 -2.18; In -2.60 -0.63 1.19; O 0.75 2.67 -1.03; O -2.48 1.60 0.22; O -2.88 -1.63 -0.69; In 2.92 1.59 -0.98", "H's_wavenumbers_cm⁻¹": [1531, 959, 621], "formation_energy_eV": {"r²SCAN": 3.41, "HSE06": 3.44, "DD-PBE0": 3.88, "HISS": 4.04, "HSE06, relaxed": 3.46}, "of_which_the_images'_correction_in_r²SCAN_eV": 0.13, "a_lower_form_one_hop_away": {"hop": "from H on metal to a hydroxyl", "barrier_in_r²SCAN_eV": 1.1, "formation_energy_eV": {"r²SCAN": 3.26, "HSE06": 3.23, "DD-PBE0": 3.71, "HISS": 3.99, "HSE06, relaxed": 3.25}}, "to_add_for_a_free_energy_eV": {"note": "Those two gases can't be in equilibrium together. In H₂, water sets a far lower potential for O, which wasn't calculated."}}, {"charge": "0", "starting_structures": "11, of which 6 gave electrons to the conduction band", "hydrogen_is": "H on metal", "hydrogen": [{"nearest_O_Å": 2.628, "its_metals": "Zn at 1.80 Å (3 O), In at 1.87 Å (5 O), In at 2.38 Å (4 O)", "Bader_charge_e": -0.43}], "trapped_electrons": {"of_the_highest_filled_level": "In with 4 O has 20% (and gains 0.40 e), Zn with 3 O has 6% (and gains 0.14 e)", "closest_of_those_metals": "In–Zn at 2.75 Å, against 3.04 in the perfect film"}, "from_the_chosen_site_Å": 0.63, "film's_change": {"furthest_move": "Zn by 0.82 Å", "move_over_0.5_Å": "1 Zn", "bonds_broken": "1 Zn–O", "bonds_made": "1 Zn–O"}, "trapped_electrons'_Kohn–Sham_level_eV": {"r²SCAN": 0.3, "HSE06": -0.17, "DD-PBE0": -1.01, "HISS": -0.61, "HSE06, relaxed": -0.33}, "formation_energy_eV": {"r²SCAN": 4.27, "HSE06": 4.17, "DD-PBE0": 4.24, "HISS": 4.58, "HSE06, relaxed": 4.15}}, {"charge": "−1", "starting_structures": "74, of which 37 gave electrons to the conduction band, 3 trapped their charge elsewhere in the film and 2 went to another place or bonding", "hydrogen_is": "H on metal", "hydrogen": [{"nearest_O_Å": 2.728, "its_metals": "Zn at 1.67 Å (3 O), In at 1.88 Å (5 O)", "Bader_charge_e": -0.44}], "trapped_electrons": {"of_the_highest_filled_level": "In with 3 O has 21% (and gains 0.85 e), In with 4 O has 8% (and gains 0.28 e)", "closest_of_those_metals": "In–In at 2.78 Å, against 3.12 in the perfect film"}, "from_the_chosen_site_Å": 0.63, "film's_change": {"furthest_move": "O by 2.13 Å", "move_over_0.5_Å": "2 O, 1 In and 3 Zn", "bonds_broken": "2 In–O and 4 Zn–O", "bonds_made": "1 In–O and 4 Zn–O"}, "atoms_within_3.5_Å_xyz": "H 0.00 0.00 0.00; Zn 1.44 -0.22 0.82; In -1.84 -0.06 0.38; O 0.89 0.68 2.49; O -1.77 2.17 -0.46; O -2.20 -1.17 -1.42; O 0.64 -2.59 -1.25; O 1.46 -2.13 1.54; O -1.81 -1.84 1.78; In -0.65 2.14 -2.23; O 3.18 0.19 0.15; O -2.47 0.98 2.12; In 0.61 -0.06 -3.36", "H's_wavenumbers_cm⁻¹": [1597, 832, 575], "trapped_electrons'_Kohn–Sham_level_eV": {"r²SCAN": -0.67, "HSE06": -1.43, "DD-PBE0": -2.33, "HISS": -2.03, "HSE06, relaxed": -1.49}, "formation_energy_eV": {"r²SCAN": 4.12, "HSE06": 3.71, "DD-PBE0": 3.35, "HISS": 3.77, "HSE06, relaxed": 3.67}, "of_which_the_images'_correction_in_r²SCAN_eV": 0.08, "to_add_for_a_free_energy_eV": {"note": "Those two gases can't be in equilibrium together. In H₂, water sets a far lower potential for O, which wasn't calculated."}}], "level_(+1/−1)_from_the_conduction_edge_eV": {"r²SCAN": 0.36, "HSE06": 0.13, "DD-PBE0": -0.26, "HISS": -0.14, "HSE06, relaxed": 0.1}, "that_level_with_the_lower_forms_one_hop_away_eV": {"r²SCAN": 0.43, "HSE06": 0.24, "DD-PBE0": -0.18, "HISS": -0.11, "HSE06, relaxed": 0.21}, "stable_charge_at_the_conduction_edge,_before_any_hop": {"r²SCAN": "+1", "HSE06": "+1", "DD-PBE0": "−1", "HISS": "−1", "HSE06, relaxed": "+1"}, "those_methods_agree_on_it": false, "formation_energy_of_this_site's_vacancy_with_no_H,_before_any_settling_elsewhere,_by_charge_eV": {"+2": {"r²SCAN": 2.92, "HSE06": 3.23, "DD-PBE0": 4.14, "HISS": 4.36, "HSE06, relaxed": 3.28}, "0": {"r²SCAN": 3.55, "HSE06": 3.39, "DD-PBE0": 3.49, "HISS": 3.94, "HSE06, relaxed": 3.39}}, "energy_of_filling_it_from_H₂,_for_each_H,_with_electrons_at_the_conduction_edge_eV": {"from charge 0 to +1": {"r²SCAN": -0.14, "HSE06": 0.05, "DD-PBE0": 0.39, "HISS": 0.1, "HSE06, relaxed": 0.07}, "from charge +2 to +1": {"r²SCAN": 0.48, "HSE06": 0.21, "DD-PBE0": -0.26, "HISS": -0.32, "HSE06, relaxed": 0.18}}, "notes": ["At charge +1, the film doesn't go back once the defect is undone, but in r²SCAN stays 0.39 eV over where it began.", "At charge 0, in r²SCAN, HSE06 and relaxed HSE06, the highest filled level lies over the conduction edge or within 0.6 eV of it, so in a larger cell the band may take its electrons.", "At charge −1, the film doesn't go back once the defect is undone, but in r²SCAN stays 0.90 eV over where it began."], "note_on_the_runs": "A run of rough relaxations has up to four, with the time of all and the steps of the longest.", "run_times": ["rough r²SCAN relaxations of a search, in our DFT code, 27 runs (162 atoms): 45 to 713 s each on 8 vCPUs (AMD EPYC, Intel Xeon).", "relaxations with a learned potential, and not DFT, 2 runs (162 atoms): 7 to 8 s each on one shared H100.", "rough r²SCAN relaxations of a search, in our DFT code, 34 runs (162 atoms): 157 to 1,837 s each on 4 vCPUs (AMD EPYC, Intel Xeon).", "r²SCAN relaxation and single point, in our DFT code, 6 runs (162 atoms): 196 to 596 s each on 8 vCPUs (AMD EPYC, Intel Xeon).", "single points in HSE06, DD-PBE0, HISS, with the search for lower states, in our DFT code, 2 runs (162 atoms): 46 to 47 s each on one H200.", "HSE06 relaxation and single point, in our DFT code, 2 runs (162 atoms): 19 to 25 s each on one H200.", "r²SCAN force constants by finite differences, in our DFT code, 3 runs (162 atoms): 193 to 559 s each on 8 vCPUs (AMD EPYC, Intel Xeon).", "single points in HSE06, DD-PBE0, HISS, with the search for lower states, in our DFT code, 2 runs (162 atoms): 46 to 113 s each on one H100.", "HSE06 relaxation and single point, in our DFT code, 2 runs (162 atoms): 27 to 57 s each on one H100.", "the molecule O₂ in each method, in our DFT code (2 atoms): 54 s on one H200.", "the molecule H₂ in each method, in our DFT code (2 atoms): 43 s on one H200.", "single points in r²SCAN, HSE06, DD-PBE0, HISS, with the search for lower states, in our DFT code (162 atoms): 120 s on one H200.", "single points in HSE06, with the search for lower states, in our DFT code (162 atoms): 39 s on one H200."]}